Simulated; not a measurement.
{"formula": "Ga3Am(BO3)4", "space_group": "C2", "property": "band gap", "method": {"name": "HSE06, without phonons or spin–orbit coupling", "program": "our DFT code", "known_error": "We have no test on such magnets, and in our tests on four magnetic dioxides of actinides HSE06 missed the measured gap by 0.3 eV on average."}, "notes": ["The least direct gap is taken within one spin.", "With americium this gap may depend on the code: in our one test, of its diiodide, VASP's was 0.4 eV narrower than our DFT code's.", "HSE06's band edges were sought on its k-mesh, at points where the ground state's bands lie at or near their edges, and where its own levels pointed to a narrower gap. So a place that symmetry doesn't fix is usually taken from those bands, and is only rough.", "Spin–orbit coupling, which is left out, splits a partly filled f shell, and may change this gap markedly.", "Coordinates of k are in the reciprocal axes of the conventional cell.", "The remaining notes are on the crystal's structure and ground state.", "Nearly all the compounds of Am from which the hull is built are copies of like elements' compounds, so a missing competing phase is likelier than usual.", "A partly filled 5f shell has several states in r²SCAN, and a calculation can end in one that is up to 0.1 eV per atom above the lowest, with another gap and another ranking of the magnetic orders. An order of the 5f electrons can distort a crystal far more here than it really does: in our tests it strained a cubic one by 3.5%. In our tests against measurement, r²SCAN bound trivalent americium too weakly, by about 0.8 eV for each Am atom, and tetravalent by 0.4. So it can make americium divalent where it really isn't.", "The ground state's moments on americium are the spins alone, without the orbital moments that spin–orbit coupling brings. In trivalent americium, the usual kind, the orbital moment cancels the spin, so americium may really have no moment.", "r²SCAN puts the filled 5f levels of americium too high and the empty ones too low, so the real gap may be much wider than r²SCAN's, as it was by 1.5 to 2 eV in our tests of three dioxides.", "r²SCAN can choose the wrong magnetic order, or give one to a crystal that really has none."], "caution": "The crystal's structure or ground state is in some doubt; see the notes after the results.", "values": {"band_gap_eV": 3.55, "gap_type": "indirect", "valence_top_at": "zone-boundary point k = (0, 1, 0)", "conduction_bottom_at": "near k = (0.47, 0, −0.28)", "least_direct_gap_eV": 3.6, "least_direct_gap_at": "zone-boundary point k = (1, 0, −0.5)", "band_gap_with_spin_orbit_eV": null}, "structure": {"cell": {"a": 7.517, "b": 9.355, "c": 6.083, "beta": 113.99}, "sites": [["Ga", "2a", 0, 0, 0], ["Ga", "4c", 0.219, 0.6647, 0.5391], ["Am", "2a", 0, 0.418, 0], ["B", "2b", 0, 0.3872, 0.5], ["B", "2b", 0, 0.9459, 0.5], ["B", "4c", 0.2188, 0.7188, 0.0546], ["O", "2b", 0, 0.5348, 0.5], ["O", "2b", 0, 0.7981, 0.5], ["O", "4c", 0.0724, 0.0186, 0.3557], ["O", "4c", 0.1013, 0.32, 0.3893], ["O", "4c", 0.1699, 0.6351, 0.2049], ["O", "4c", 0.1967, 0.1585, 0.0885], ["O", "4c", 0.2038, 0.8652, 0.0419]], "relaxed_in": "r²SCAN", "starting_structure": "a guess, made by putting other elements into another crystal's structure, with its cell estimated from like compounds, by learned potentials and a fit to DFT's volumes"}, "ground_state": {"method": "r²SCAN", "program": "our DFT code", "energy_above_hull_meV_per_atom": 10, "band_gap_eV": 0.78, "band_gap_with_spin_orbit_eV": 0.6, "magnetic_order": "ferromagnetic", "kind_of_order_is_decided_in_this_method": false}, "notes_on_the_results": {"notes": ["Both edges belong to the majority spin.", "HSE06 with spin–orbit coupling isn't set up here for magnets. The change that the coupling makes in r²SCAN would leave a gap of 3.37 eV, but what it does to this partly filled shell there needn't hold in HSE06.", "The remaining notes are on the crystal's structure and ground state.", "The crystal's relaxation began in space group R32 with 20 atoms in the primitive cell, and didn't keep that symmetry.", "The magnetic order is undecided, since the lowest states are too close to rank with confidence."]}, "run_times": {"this_property": ["Our DFT code, HSE06 single point with band energies, 2 runs (20 atoms, 36 k-points, bands at 6 k-points, spin-polarised): 3.7 to 3.9 min each on 16 vCPUs.", "Our DFT code, PBEsol+U single point, 2 runs (20 atoms, 18 k-points, spin-polarised): 20 to 29 s each on 4 vCPUs (Intel Xeon).", "Our DFT code, PBEsol+U search for the lowest filling of the orbitals (20 atoms, 18 k-points, spin-polarised, light settings): 47 s on 4 vCPUs (Intel Xeon).", "Together these used 2.1 vCPU-hours."]}}